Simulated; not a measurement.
{"what": "One Cl atom of 5 eV hits a rearranged form of amorphous Si₃N₄ with F and NH, along the normal, as an ion from a plasma would", "aimed_at": "a point 0.1 Å from the highest Si atom", "series": "Other records change one of the energy, the projectile, the angle, the aim and the surface.", "method": "Born–Oppenheimer dynamics on r²SCAN forces from plane-wave PAW DFT in VASP, at a cutoff of 400 eV, with the PAW files Si_GW, N_GW_new, H_GW, F_GW_new and Cl_h, the Γ point, Gaussian smearing of 0.08 eV and no dipole correction. Our script moved the atoms by velocity Verlet, with a varying time step. The slab was relaxed in r²SCAN, to forces of 0.02 eV/Å, and starts at rest, with no thermal or zero-point motion. The Cl arrives as a neutral atom with 5 eV far from the surface, and stands for an ion that has been neutralised on its way in. It starts spin-polarised, and the total spin is free to change. The atoms at the slab's back are on weak springs, with friction and a mass of at least 16 daltons, so that they take up the shock as a deep solid would. Atoms over 6.1 Å to the side of the first contact have a weaker friction, which takes up what would have spread sideways, unless the projectile has touched them or they're off their sites. Spin-polarised states are tried as atoms come loose. They're also tried every 70 steps while a bond is broken. From 261 fs on, up to 32 more trials come every four steps while a recoil of B, C, N, O, S, Se, Mo or W that has been torn from its bonds has no moment, or has come back with a high spin (when a lower one is tried), and up to 20 of them every ten steps while a bond is broken and there's no spin. A torn recoil counts as loose. If a trial's state is lower, and the atom or group that gains the moment is loose, that gets the difference back as motion, having been pulled back by too high a state. Otherwise the difference is lost. Whatever comes clear of the slab is taken out of the cell, and its energy is corrected for the rest of its way by calculating it and the slab apart. The run ends 60 fs after the last atom had 1 eV or was on its way out, or at a limit of time or steps. It goes on for up to 510 fs after the hardest collision while a halogen, or a projectile heavier than He, is driven in and most of the energy is potential, since it may then rebound. If a bond has changed, an atom other than H is over 2 Å from its place, or the slab has gained or lost an atom, it's then relaxed with its back held, which is a sudden quench.", "surface": "The slab was cut from a glass that learned NEP potentials quenched from the melt, and that r²SCAN+rVV10 relaxed to zero stress. Its lower part is held, and the cut bonds there are capped with H. The learned PET-MAD-S 1.6 annealed both the glass and the slab's top, and r²SCAN+rVV10 then chose among several forms. This is one patch of 1.2 nm² of one glass, whose sites differ from each other and from other patches'. Its top has tetrahedra that share an edge, which may be unusually reactive. All that, and any count in its name, describes the surface as it was first made. A further search with nothing added, on learned potentials and then in DFT, found a rearranged form, which is the start here. Its energy against the first, in eV a cell, is -0.44 in r²SCAN+rVV10, -0.82 in RPBE and -0.46 in rev-vdW-DF2. Back bonds broken: 2 Si–N. New ones: 2 Si–N. Pairs of tetrahedra that share an edge, which may be unusually reactive: 6, against 5 at first. A real surface needn't have this form. For this impact it was repeated sideways, to 2 times the area. The cell is Si₆₂N₈₂F₁₀H₃₆, over 233 Å², and 8.8 Å thick. Here only 54 atoms count as its back, and the rest are free.", "known_errors": "This is one trajectory, and no yield or mean. The first collision changes smoothly with the aim and the energy, but what leaves and what damage stays can change wholly with a shift of a few tenths of an Å, as a real surface's vibrations would bring. The surface is undamaged, where one under a plasma is soon disordered. The electrons stay in their ground state, so an ion's neutralisation energy and any heating of the electrons are left out. Along the part of its path that lies no more than 1 Å outside the slab, Lindhard and Scharff's formula puts the projectile's loss to them at 0.2 eV (4% of its energy), which is only a rough guide for so slow an atom, and ignores the slab's gap, which should lessen it. The usual cells' sizes and frictions were tested with the learned potential NEP89 and a ZBL repulsion, on 780 impacts of Ar at 25 to 75 eV on 13 surfaces, against cells of about 800 to 1,500 atoms, which for the amorphous ones were wider but no deeper. The projectile's fate was the same in 97%, and the energy that it kept differed by a mean 0.4% of the impact's. Where either cell lost an atom off its top, both lost as many in about 70%. The counts of broken bonds differed by 28% of their mean. This sort of impact hasn't been checked against measurements.", "depths": "Depths count down from the host's top, which is the highest atom of its own elements in the slab at rest, outside any loose molecule, and are negative above that. Bonds are judged by distance.", "first_atoms_near_the_line_of_flight_in_r²SCAN": [{"atom": "F", "depth_Å": -0.63, "off_the_line_by_Å": 0.69, "bonded_to": "1 Si", "its_shortest_bond_Å": 1.59, "Bader_charge_e": -0.84}, {"atom": "Si", "depth_Å": 0.82, "off_the_line_by_Å": 0.1, "bonded_to": "3 N and 1 F", "its_shortest_bond_Å": 1.59, "Bader_charge_e": 3.11}, {"atom": "N", "depth_Å": 0.68, "off_the_line_by_Å": 1.72, "bonded_to": "3 Si", "its_shortest_bond_Å": 1.72, "Bader_charge_e": -2.3}, {"atom": "N", "depth_Å": 1.51, "off_the_line_by_Å": 1.53, "bonded_to": "3 Si", "its_shortest_bond_Å": 1.74, "Bader_charge_e": -2.3}], "outcome_in_r²SCAN": "The Cl is reflected, and keeps 0.20 eV (4.0% of its energy). Nothing else leaves within 427 fs. No bond is left broken or new.", "the_trajectory_in_r²SCAN": {"fs": 427, "steps": 285, "the_projectile's_greatest_depth_Å": -0.73, "its_closest_approaches_Å": {"F": 1.81, "N": 2.21, "Si": 2.05}, "what_came_clear": [{"what": "Cl", "through": "the top", "clear_after_fs": 367, "kinetic_energy_far_away_eV": 0.2, "degrees_from_the_normal": 36, "turned_by_degrees": 144, "cost_of_the_rest_of_its_way_when_taken_out_eV": 0.09}], "greatest_kinetic_energy_of_one_of_the_slab's_atoms_eV": {"Si": {"in_the_trajectory": 0.6, "from_a_head-on_collision_of_two_free_atoms": 4.93}, "N": {"in_the_trajectory": 0.23, "from_a_head-on_collision_of_two_free_atoms": 4.06}, "F": {"in_the_trajectory": 2.32, "from_a_head-on_collision_of_two_free_atoms": 4.54}, "H": {"in_the_trajectory": 0.03, "from_a_head-on_collision_of_two_free_atoms": 0.54}}, "where_the_energy_is_at_the_end_eV": {"the_motion_of_all_that_left": 0.2, "the_motion_of_all_that_stayed": 0.86, "potential_energy": 0.94, "taken_up_by_friction": 2.87, "lost_in_changes_of_electronic_state": 0.0, "lost_by_the_total's_error": 0.12}, "some_steps": {"columns": ["fs", "the projectile's depth, Å", "its kinetic energy, eV", "its nearest atom, Å", "the slab's kinetic energy, eV", "the potential energy, eV"], "rows": [[1.3, -3.83, 5.1, "F 3.27", 0.0, -0.1], [13.3, -3.2, 5.08, "F 2.66", 0.0, -0.08], [25.3, -2.58, 4.59, "F 2.08", 0.03, 0.41], [35.8, -2.11, 2.5, "F 1.81", 0.82, 1.73], [40.3, -1.97, 1.69, "F 1.85", 1.72, 1.63], [65.8, -1.48, 1.07, "N 2.60", 2.02, 1.94], [91.3, -1.0, 0.82, "N 2.23", 1.42, 2.77], [131.8, -0.8, 0.3, "Si 2.18", 2.07, 2.46], [202.3, -1.61, 0.41, "F 2.73", 2.17, 1.58], [242.8, -2.08, 0.33, "F 2.95", 1.41, 1.88], [283.3, -2.55, 0.32, "F 3.06", 1.57, 1.32], [364.3, -3.47, 0.29, "F 3.46", 1.1, 1.08], [404.8, null, null, null, 1.02, 0.93]]}}, "the_hardest_collision": {"about": "The step with the greatest force on the projectile, before anything had left. Its potential energy counts from the slab at rest and the projectile far away, and is a single point in each method on r²SCAN's structures.", "fs": 35.8, "depth_Å": -2.11, "nearest_atom": "F", "distance_Å": 1.81, "r²SCAN_force_eV_per_Å": 7.6, "the_projectile's_kinetic_energy_eV": 2.5, "potential_energy_eV": {"r²SCAN": 1.72, "r²SCAN+rVV10": 1.62, "PBEsol": 1.45, "RPBE": 1.97}, "the_methods'_spread": "0.52 eV, which is 10% of the impact's energy"}, "starting_structure": {"about": "36 atoms at and beneath the first contact, relaxed in r²SCAN. All places are in Cartesian Å, with x and y from the aim, and z from the host's top. The line of flight crosses x = y = 0 at z = -0.82.", "cell": [[-10.136, 10.854, 0.0], [-11.321, -10.854, 0.0], [0.0, 0.0, 22.8]], "r²SCAN_gap_on_these_k-points_eV": 4.48, "atoms": ["H -0.74 -4.56 0.65", "F -0.57 0.39 0.63", "F 4.21 -1.26 0.61", "N -0.95 -3.81 0.00", "F 0.01 3.48 -0.33", "H -4.29 -0.76 -0.58", "N 0.83 -1.51 -0.68", "F -3.28 1.60 -0.72", "H -3.97 -2.93 -0.75", "Si -0.09 -0.03 -0.82", "Si 4.26 -1.42 -0.97", "H -3.44 3.72 -0.99", "Si 0.14 -3.04 -1.05", "N -4.80 -1.24 -1.32", "Si -2.01 -3.96 -1.37", "N 3.33 -2.83 -1.45", "N 0.87 1.25 -1.51", "H 3.93 2.52 -1.72", "N 3.14 -0.34 -1.73", "Si 0.15 2.81 -1.78", "N -1.55 -0.13 -1.82", "Si 2.08 -1.66 -1.86", "N 1.16 -4.24 -1.93", "Si -2.51 1.27 -2.09", "N -1.12 -2.73 -2.20", "N -1.48 2.64 -2.41", "Si 2.34 0.97 -2.44", "N 3.35 2.30 -2.53", "N 1.06 3.92 -2.77", "Si -1.52 -1.33 -3.12", "N -3.85 0.73 -3.13", "N 1.21 -1.76 -3.31", "N -3.04 -1.89 -3.71", "N 1.73 0.82 -4.09", "N -0.88 -0.31 -4.52", "Si 0.84 -0.61 -4.52"]}, "run_times": ["r²SCAN relaxation in VASP, 2 runs (190 atoms): 3,212 to 3,741 s each on 32 vCPUs (AMD EPYC, Intel Xeon).", "single points of a free atom or molecule in VASP, in several spin states (r²SCAN) (1 atoms): 28 s on 16 vCPUs (AMD EPYC).", "a leg of a r²SCAN trajectory in VASP, 12 runs (191 atoms): 2,728 to 10,512 s each on 32 vCPUs (AMD EPYC, Intel Xeon).", "single points in VASP (r²SCAN, r²SCAN+rVV10, PBEsol, RPBE), 2 runs (190 to 191 atoms): 456 to 954 s each on 32 vCPUs (AMD EPYC, Intel Xeon).", "single points of a free atom or molecule in VASP, in several spin states (r²SCAN, r²SCAN+rVV10, PBEsol, RPBE) (1 atoms): 68 s on 16 vCPUs (AMD EPYC).", "r²SCAN single point in VASP, with Bader's charges by critic2 (190 atoms): 361 s on 32 vCPUs (AMD EPYC)."]}